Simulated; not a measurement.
{"formula": "Mg(HSO4)2", "space_group": "P2_1/c", "property": "quasiparticle band gap", "method": {"name": "G₀W₀ from r²SCAN, without phonons or spin–orbit coupling", "program": "dft", "known_error": "In our tests on 11 crystals to which it gave over 7 eV, G₀W₀ from r²SCAN missed the measured band gap by 0.45 eV on average and by up to 0.9, and was too wide in all five oxides and too narrow in three of four fluorides."}, "notes": ["Excitons absorb light below this gap: by some tens of meV in a covalent semiconductor, by up to several tenths of an eV in an oxide, and by 1 to 4 eV where molecular ions or separate groups, such as NO₂⁻ or VO₄³⁻, hold them.", "The DFT code gives the quasiparticle levels, and our own scripts extrapolate them in plane waves and k-points and interpolate them onto a denser mesh of k-points.", "Coordinates of k are in the reciprocal axes of the conventional cell."], "caution": "Some of these results are doubtful; see the notes after them.", "structure": {"cell": {"a": 4.936, "b": 8.269, "c": 8.075, "beta": 117.33}, "sites": [["Mg", "2a", 0, 0, 0], ["H", "4e", 0.4295, -0.0213, 0.6432], ["S", "4e", 0.3333, 0.1758, 0.772], ["O", "4e", 0.0848, 0.1182, 0.8048], ["O", "4e", 0.2914, 0.1551, 0.2111], ["O", "4e", 0.3217, 0.0831, 0.6004], ["O", "4e", 0.3679, 0.6502, 0.5701]], "relaxed_in": "r²SCAN", "starting_structure": "a measured one from the Crystallography Open Database"}, "values": {"band_gap_eV": 10.02, "gap_type": "direct, or nearly so", "valence_top_at": "Γ", "conduction_bottom_at": "Γ", "least_direct_gap_eV": 10.02, "numerical_error_eV": 0.09, "quasiparticle_weight_at_valence_top": 0.82, "quasiparticle_weight_at_conduction_bottom": 0.88, "gap_between_the_same_states_in_r²SCAN_eV": 6.72, "gap_between_the_same_states_with_bare_exchange_eV": 16.8}, "ground_state": {"method": "r²SCAN", "program": "dft", "energy_above_hull_meV_per_atom": 0, "band_gap_eV": 6.72, "magnetic_order": "none"}, "notes_on_the_results": {"notes": ["Other k-points, in another valley or along a flat band, lie so near an edge in energy that whether the gap is direct is too close to tell. Taken at face value, the valence band is 0.03 eV lower at a point near k = (0, 0, 0.3) than at Γ.", "On 20 k-points, with the screening and the empty bands cut off at 100 eV, G₀W₀'s gap is an unconverged 9.43 eV. Extrapolating the mesh, from 12 and 20 points, changes that by −0.01 eV. Extrapolating the basis, by runs with harder PAW files and cutoffs of up to 260 eV on a coarser mesh, and by a remainder that is fitted to higher cutoffs in small cells, changes it by +0.60 eV. The numerical error is about ±0.09 eV, mostly from the basis.", "Leaving out phonons usually makes so wide a gap wider than the real one, but G₀W₀ itself can fall short here, and the two errors then partly cancel: against measured gaps with the phonons' narrowing removed, G₀W₀ from r²SCAN was 0.3 eV too narrow in MgO and 0.9 in LiF."]}, "run_times": {"this_property": ["G₀W₀@r²SCAN quasiparticle energies with their ground state, 4 runs (26 atoms): from 25 s (2 k-points, 737 bands, 100 eV screening cutoff) to 79 s (2 k-points, 1,481 bands, 165 eV screening cutoff) on 4 vCPUs (Intel Xeon), summing to 3.7 min.", "G₀W₀@r²SCAN quasiparticle energies with their ground state, 2 runs (26 atoms): 26 s (2 k-points, 2,859 bands, 260 eV screening cutoff) and 40 s (20 k-points, 737 bands, 100 eV screening cutoff) on 16 vCPUs.", "r²SCAN single point with band energies (26 atoms, 36 k-points, bands at 6 k-points): 26 s on 4 vCPUs (Intel Xeon).", "Together these used 34 vCPU-minutes."]}}